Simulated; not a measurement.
{"formula": "Sb2Te3", "space_group": "R-3m", "property": "a dopant's or impurity's charge states, levels and formation energy", "of": {"defect": "Er on Sb's site"}, "series": ["Guests on Sb's site in Sb2Te3 (R-3m)", "Er on Sb's site in different crystals"], "results": {"r²SCAN+rVV10": {"method": {"name": "r²SCAN+rVV10 supercell at one k-point, searched from several starting structures in PBEsol, corrected for its size, and set against HSE06's band edges, with the energies of the states that are stable or nearly so from a larger supercell of 95 atoms at four k-points, with the 4f electrons of Er held in the core, as many as Er³⁺ has", "program": "VASP 6.6.1 for the supercells and the alignment of the band edges, and our DFT code for the host's permittivities, gap in HSE06 and competing phases, with our own scripts for the search, the relaxations and the size correction", "known_error": "As it's run here, against 16 measured levels of s and p elements on a site (12 in Si or Ge), this method was 0.09 eV off on average, or 7% of the gap (34% at worst), where guessing mid-gap is 31% off. That passed our mark. It gave no value for 2 more. For impurities of all sorts it missed our pass mark in Ge, since it lacked over a fifth of the levels and it often mistook the change from one guest to another: 29 levels were 24% of the gap off on average, and mostly too high. The tests of the method as it's run here weren't blind: the calculation, and our rules for which values count, were refined after results on those cases had been seen, though nothing was fitted to them. Any level at which the 4f shell of Er gains or loses an electron is missing, and so is any charge that needs one. Formation energies were checked only for 8 interstitial 3d metals in Si, and were 0.43 eV (16%) from measured ones on average, and mostly too low.", "formation_energies": "They are VASP's, all raised by 0.01 eV, which is our DFT code's difference from it on single points at a charge of 0, each with its own elements. That is because VASP's PAW files here are lighter."}, "values": {"host_band_gap_in_HSE06_eV": 0.43, "stable_charges": [0], "transition_levels": [], "formation_energy_with_fermi_level_at_valence_band_top_eV": {"0": -3.49}, "formation_energy_with_fermi_level_in_mid_gap_eV": -3.49, "growth_for_these_energies": {"chemical_potentials_from_elements_at_0_K_eV": {"Er": 0.0, "Sb": 0.0}}}, "bader_charges": {"method": "Bader's partition of r²SCAN+rVV10's density in our DFT code, on VASP's structures and spins, in units of e. They are usually much smaller than formal charges.", "by_the_cell's_charge": {"0": {"guest": 1.73, "atom_that_it_replaces": 0.59, "nearest_neighbours": [{"element": "Te", "count": 6, "mean_charge": -0.63, "in_the_perfect_crystal": -0.42}]}}}, "second_code": {"method": "Our DFT code repeated the stable states in r²SCAN+rVV10 as single points on VASP's structures and spins, with its own PAW files and its own energies of the elements. It then searched each for a lower electronic state, with the spin free and the atoms held. The structures, the band edges, any change in a larger supercell and any hydrogen-like estimate are taken from the first calculation, so those aren't checked.", "formation_energy_from_the_elements_in_mid_gap": {"VASP_eV": -3.5, "dft_eV": -3.49, "difference_as_percent": 0.2}, "search_by_charge": {"0": "It found no state more than 0.05 eV lower."}}}, "HSE06": {"method": {"name": "HSE06 supercell at one k-point, with the atoms relaxed from where r²SCAN+rVV10 left them after a search in PBEsol, and corrected for its size, with r²SCAN+rVV10's changes of energy in a larger supercell of 95 atoms at four k-points, with the 4f electrons of Er held in the core, as many as Er³⁺ has", "program": "Our DFT code, after the semilocal runs in VASP 6.6.1, with our own scripts for the search, the relaxations and the size correction", "known_error": "As it's run here, against 18 measured levels of s and p elements on a site (13 in Si or Ge), this method was 0.08 eV off on average, or 9% of the gap (36% at worst), and mostly too high, where guessing mid-gap is 32% off. That passed our mark. For impurities of all sorts it missed our pass mark in Ge, since it lacked over a fifth of the levels and it often mistook the change from one guest to another: 30 levels were 24% of the gap off on average, and mostly too high. The tests of the method as it's run here weren't blind: the calculation, and our rules for which values count, were refined after results on those cases had been seen, though nothing was fitted to them. Any level at which the 4f shell of Er gains or loses an electron is missing, and so is any charge that needs one."}, "values": {"host_band_gap_eV": 0.47, "stable_charges": [0], "transition_levels": []}}, "DD-RSH-CAM": {"method": {"name": "DD-RSH-CAM supercell at one k-point, with the atoms relaxed from where r²SCAN+rVV10 left them after a search in PBEsol, and corrected for its size, with r²SCAN+rVV10's changes of energy in a larger supercell of 95 atoms at four k-points, with the 4f electrons of Er held in the core, as many as Er³⁺ has", "program": "Our DFT code, after the semilocal runs in VASP 6.6.1, with our own scripts for the search, the relaxations and the size correction", "known_error": "As it's run here, against 16 measured levels of s and p elements on a site (13 in Si or Ge), this method was 0.10 eV off on average, or 10% of the gap (42% at worst), and mostly too high, where guessing mid-gap is 31% off. That passed our mark. It gave no value for 2 more. For impurities of all sorts it missed our pass mark in Ge, since it lacked over a fifth of the levels and it often mistook the change from one guest to another: 30 levels were 23% of the gap off on average, and mostly too high. The tests of the method as it's run here weren't blind: the calculation, and our rules for which values count, were refined after results on those cases had been seen, though nothing was fitted to them. Any level at which the 4f shell of Er gains or loses an electron is missing, and so is any charge that needs one."}, "values": {"host_band_gap_eV": 0.28, "stable_charges": [0], "transition_levels": []}}}, "agreement": "The functionals r²SCAN+rVV10, HSE06 and DD-RSH-CAM agree that this defect stays neutral, with no donor or acceptor level. These results aren't independent: the hybrids start from r²SCAN+rVV10's structures and spins, or from each other's, and try no other charge, and r²SCAN+rVV10 takes HSE06's band edges.", "formation_energy_from_the_elements_in_mid_gap": {"about": "The guest comes from its element at 0 K, and any atom that it replaces returns to its own, so no compound limits their chemical potentials. The Fermi level is in the middle of HSE06's gap, and each method has its own lowest charge there. The elements have r²SCAN's structures and magnetic orders in each method, but for weak moments and moves worth under 0.05 eV, and any change that r²SCAN found in a larger supercell is added in each. Unless it's noted otherwise, the r²SCAN and rev-vdW-DF2 values are VASP's, shifted by our DFT code's difference from it on single points in r²SCAN. The HSE06 value comes from the same code and supercells as its levels, with no dispersion forces. The rev-vdW-DF2 value comes from single points in VASP on r²SCAN's structures and spins, at each charge within 0.5 eV of the lowest in r²SCAN. HSE06's and rev-vdW-DF2's formation energies haven't been checked against measurements. The 4f electrons of Er are held in the core, in the metal too, which may move all these values alike by some tenths of an eV.", "r²SCAN+rVV10": {"program": "VASP, shifted towards our DFT code", "charge": 0, "energy_eV": -3.49}, "HSE06": {"program": "our DFT code", "charge": 0, "energy_eV": -3.6, "by_charge_with_fermi_level_at_valence_band_top_eV": {"0": -3.6}}, "rev-vdW-DF2": {"program": "VASP, shifted towards our DFT code", "charge": 0, "energy_eV": -2.91}, "agreement": {"on_the_sign": "they agree", "spread_eV": 0.69, "spread_as_percent_of_the_mean_size": 21}}, "explaining_quantities": {"about": "These are for the first supercell, and the charges that came out stable, except those whose energy is only an estimate. Each functional relaxes from the last one's structure, and stops once it's predicted to gain under 8 meV more (16 in r²SCAN, after its first step), so distances may be a few hundredths of an Å off its own minimum, or still the last one's. One k-point can split bonds that should be equal, by as much as 6% for a soft centre in a narrow gap, and so a splitting of that size doesn't show a real distortion. A guest's move off its site may be false too. Orbitals are Kohn–Sham ones at the supercell's one k-point, which misses the band edges, and count from that functional's own valence-band top with no correction for the cell's charge, so they aren't transition levels. The nearest atoms needn't all be bonded.", "host_band_edges_on_r²SCAN+rVV10's_structure_with_the_mean_potentials_aligned": {"r²SCAN+rVV10": {"valence_band_top_eV": 0.0, "conduction_band_bottom_eV": 0.26}, "HSE06": {"valence_band_top_eV": -0.16, "conduction_band_bottom_eV": 0.27}}, "host_static_permittivity_in_r²SCAN_principal_values": [32.1, 232.4, 232.4], "r²SCAN+rVV10": {"moments_and_shares": "within VASP's atomic spheres", "nearest_atoms_of_the_replaced_atom_Å": {"Te": [2.98, 3.01, 3.02, 3.16, 3.17, 3.17]}, "by_charge": {"0": {"no_atom_moved_in_this_functional": true, "nearest_atoms_Å": {"Te": [3.04, 3.04, 3.04, 3.05, 3.05, 3.06]}, "guest_off_its_site_Å": 0.14, "largest_move_of_a_host_atom_Å": 0.08, "the_cell's_moment_μB": 0, "highest_filled_orbital": {"eV": -0.33, "percent_on_the_guest": 3}, "lowest_empty_orbital": {"eV": 0.42, "percent_on_the_guest": 2}}}}, "HSE06": {"moments_and_shares": "Hirshfeld's and Voronoi's, in our DFT code", "nearest_atoms_of_the_replaced_atom_Å": {"Te": [2.97, 3.0, 3.0, 3.15, 3.16, 3.16]}, "by_charge": {"0": {"nearest_atoms_Å": {"Te": [3.04, 3.05, 3.05, 3.07, 3.07, 3.08]}, "guest_off_its_site_Å": 0.13, "largest_move_of_a_host_atom_Å": 0.09, "the_cell's_moment_μB": 0, "highest_filled_orbital": {"eV": -0.31, "percent_on_the_guest": 2}, "lowest_empty_orbital": {"eV": 0.69, "percent_on_the_guest": 1}}}}, "DD-RSH-CAM": {"moments_and_shares": "Hirshfeld's and Voronoi's, in our DFT code", "nearest_atoms_of_the_replaced_atom_Å": {"Te": [2.97, 3.0, 3.01, 3.16, 3.17, 3.17]}, "by_charge": {"0": {"nearest_atoms_Å": {"Te": [3.06, 3.07, 3.07, 3.07, 3.07, 3.09]}, "guest_off_its_site_Å": 0.13, "largest_move_of_a_host_atom_Å": 0.08, "the_cell's_moment_μB": 0, "highest_filled_orbital": {"eV": -0.33, "percent_on_the_guest": 2}, "lowest_empty_orbital": {"eV": 0.51, "percent_on_the_guest": 1}}}}}, "structure": {"host": {"relaxed_in": "r²SCAN+rVV10", "relaxed_by": "our DFT code", "cell": {"a": 4.286, "c": 30.922}, "sites": [["Sb", "6c", 0, 0, 0.3973], ["Te", "3a", 0, 0, 0], ["Te", "6c", 0, 0, 0.2145]], "starting_structure": "a measured one from the Crystallography Open Database"}, "defect_in_r²SCAN+rVV10": {"supercell_vectors_Å": [[10.716, -3.712, 0.0], [-4.286, 2.475, -10.307], [0.0, 14.849, 0.0]], "the_16_nearest_atoms_from_the_guest_by_charge_Å": {"0": [["Te", 2.12, 1.24, -1.79], ["Te", 2.1, -1.21, 1.83], ["Te", -2.14, -1.21, 1.79], ["Te", -2.12, 1.24, -1.8], ["Te", -0.03, 2.47, 1.79], ["Te", 0.02, -2.45, -1.83], ["Sb", 4.27, -0.01, 0.21], ["Sb", -4.27, 0.01, 0.15], ["Sb", -2.15, -3.7, 0.16], ["Sb", 2.13, 3.72, 0.16], ["Sb", 2.15, -3.71, 0.16], ["Sb", -2.15, 3.73, 0.18], ["Sb", 0.0, 2.5, -3.82], ["Sb", 2.14, -1.22, -3.85], ["Sb", -2.14, -1.23, -3.85], ["Te", -4.27, -2.44, -1.83]]}}}, "notes": {"on all the methods": ["Charges from +2 to −2 were calculated, in a supercell of 50 atoms whose images lie 11.3 Å apart. There, at one mean-value k-point, away from Γ, VASP relaxed 29 defect structures with PBEsol, and then, with r²SCAN+rVV10, the best at each charge that the defect held. A relaxation stops, often at its first step in the second functional, once it is predicted to gain under 4 meV more in the first or 8 meV in the second (16 after its first step), and that gain is counted. One that runs out of steps may have up to 50 meV left. The size correction (after Kumagai and Oba) uses a static permittivity of 32 to over 200 by axis. Across a direct gap of only 0.29 eV that permittivity may be too large, and so the correction too small. It may also be unconverged. Of the structures in PBEsol, 4 began from random distortions, at a charge of 0. Where PBEsol left other forms near the best there, the lowest few were relaxed in r²SCAN+rVV10 too. That stage found no clearly lower state that is counted.", "The 4f electrons of Er are held in the core, so any band edge, level or trapping that they would bring is left out.", "An electron that might trap itself beside it wasn't sought.", "Only the nearest neighbours are listed, so longer bonds may be left out.", "Every value leaves out spin–orbit coupling, which in r²SCAN+rVV10 narrows the host's gap by 0.16 eV (59%).", "The host was relaxed with its symmetry kept. On a coarser k-mesh that both codes took, VASP's gap with the supercell's PAW files differs from our DFT code's in HSE06 by −0.080 eV (−18.4%), and in DD-RSH-CAM by −0.078 eV (−27.9%). The conduction-band bottom is set by our DFT code's gap, so depths below it from VASP's cells would change by as much against VASP's own.", "DD-RSH-CAM's share of exact exchange comes from the electronic permittivity in r²SCAN, and wasn't made self-consistent. Fitted to the screening in the random-phase approximation on r²SCAN's bands, its inverse range is 1.18 Å⁻¹.", "Spin–orbit coupling closes the host's gap in r²SCAN, or nearly does, and may invert its bands, so that gap's change may understate how far the edges move.", "The search can still miss a lower structure. In 91 settled defects of a random sample, twelve further random starting structures at each charge that they held lowered the least energy at some Fermi level by over 0.1 eV in 11, in r²SCAN's first supercell. The median of those falls was 0.4 eV (17% of the gap), and the largest 1.9 eV. Counting unstable charges too, 27 of 424 states fell by over 0.1 eV. This record's values include no such further random structures.", "To scale any error here, 0.1 eV is 23% of this crystal's gap in HSE06. The tests and other runs of ours that the methods' notes cite mostly used earlier builds of the programs."], "on r²SCAN+rVV10": ["Aligned by the mean electrostatic potential, HSE06's valence-band top lies 0.16 eV below r²SCAN+rVV10's, and its conduction-band bottom 0.02 eV above r²SCAN+rVV10's, whose gap is 0.26 eV with the supercell's settings. Unless it is said below, a deep level stays put while those edges move, so its depth changes by that edge's shift.", "With r²SCAN+rVV10, VASP also relaxed the states that are stable or nearly so in a larger supercell, of 95 atoms whose images lie 14.9 Å apart, and corrected them likewise. That changed their energies by +0.04 eV at 0. In that cell they and the perfect crystal were last relaxed with four k-points in place of one, which by itself changed their energies by up to 0.16 eV. The results include those changes, while the structures are the first cell's. Any other charge takes the change of the nearest one that was repeated. Counting from the valence-band top, the first cell alone gave no level in the gap.", "The defect is neutral at every Fermi level, with no level in the gap.", "At a charge of 0, it has 6 Te at 3.05 Å, where Sb had 6 Te at 3.00 to 3.17 Å.", "The formation energies count from the elements at 0 K, and not from a real growth, since a compound that limits that is held out so that predictions can be checked on it. So they don't tell how readily the defect forms, and may be below zero."], "on HSE06": ["Our DFT code then relaxed the perfect cell and one of the defect's structures in HSE06, on the same lattice but without dispersion forces. The perfect cell's atoms moved by up to 0.04 Å, which gained 0.04 eV, and the defect's structures were given the same moves beforehand. The valence-band top and the gap of 0.47 eV are HSE06's by our DFT code for the crystal's own cell, whose atoms were relaxed likewise, but on a k-mesh and with its symmetry kept. That widened the gap by 0.04 eV.", "At each structure's end our DFT code searched for a lower electronic state, with the net spin free. The atoms were held in that search, so it can miss a state that is lower only once they have moved. For the states that count it found none more than 0.03 eV lower.", "With r²SCAN+rVV10, VASP also relaxed the states that are stable or nearly so in a larger supercell, of 95 atoms whose images lie 14.9 Å apart, and corrected them likewise. That changed their energies by +0.04 eV at 0. In that cell they and the perfect crystal were last relaxed with four k-points in place of one, which by itself changed their energies by up to 0.16 eV. HSE06 wasn't run in that cell, and its energies at those charges are given the same changes. Any other charge takes the change of the nearest one that was repeated.", "The defect is neutral at every Fermi level, with no level found in the gap. No positive state was found to be stable in the gap. No negative state was found to be stable in the gap.", "Counting from the valence-band top, the study from r²SCAN+rVV10's energies, in HSE06's gap of 0.43 eV on r²SCAN's structure, has no level in the gap.", "At a charge of 0, it has 6 Te at 3.04 to 3.08 Å, where Sb had 6 Te at 2.99 to 3.16 Å.", "The defect's own relaxation in HSE06 gained 0.02 eV at 0."], "on DD-RSH-CAM": ["Our DFT code then relaxed the perfect cell and one of the defect's structures in DD-RSH-CAM, on the same lattice but without dispersion forces. The perfect cell's atoms moved by up to 0.01 Å, which gained 0.00 eV, and the defect's structures were given the same moves beforehand. The valence-band top and the gap of 0.28 eV are DD-RSH-CAM's by our DFT code for the crystal's own cell, whose atoms were relaxed likewise, but on a k-mesh and with its symmetry kept. That hardly changed the gap. DD-RSH-CAM's share of exact exchange falls from 100% at short range to 3% at long range, which is the inverse of the crystal's electronic permittivity, and is half way between at 0.4 Å.", "At each structure's end our DFT code searched for a lower electronic state, with the net spin free. The atoms were held in that search, so it can miss a state that is lower only once they have moved. For the states that count it found none more than 0.03 eV lower.", "With r²SCAN+rVV10, VASP also relaxed the states that are stable or nearly so in a larger supercell, of 95 atoms whose images lie 14.9 Å apart, and corrected them likewise. That changed their energies by +0.04 eV at 0. In that cell they and the perfect crystal were last relaxed with four k-points in place of one, which by itself changed their energies by up to 0.16 eV. DD-RSH-CAM wasn't run in that cell, and its energies at those charges are given the same changes. Any other charge takes the change of the nearest one that was repeated.", "The defect is neutral at every Fermi level, with no level found in the gap. No positive state was found to be stable in the gap. No negative state was found to be stable in the gap.", "Counting from the valence-band top, the study from r²SCAN+rVV10's energies, in HSE06's gap of 0.4 eV, has no level in the gap.", "At a charge of 0, it has 6 Te at 3.06 to 3.09 Å, where Sb had 6 Te at 2.99 to 3.17 Å.", "The defect's own relaxation in DD-RSH-CAM gained 0.02 eV at 0."]}, "run_times": ["HSE06 single point, with a search for lower states, in our DFT code (50 atoms): 668 s on 8 vCPUs (Intel Xeon).", "HSE06 relaxation, with a search for lower states, in our DFT code, 2 runs (50 atoms): 596 to 1,178 s each on 8 vCPUs (AMD EPYC, Intel Xeon).", "HSE06 band edges of the host in our DFT code, 2 runs (5 atoms): 11 to 29 s each on 16 vCPUs (AMD EPYC, Intel Xeon).", "HSE06 relaxation of the host's own cell in our DFT code (5 atoms): 22 s on 8 vCPUs (Intel Xeon).", "DD-RSH-CAM single point, with a search for lower states, in our DFT code (50 atoms): 527 s on 8 vCPUs (AMD EPYC).", "DD-RSH-CAM relaxation, with a search for lower states, in our DFT code, 2 runs (50 atoms): 389 to 780 s each on 8 vCPUs (AMD EPYC, Intel Xeon).", "DD-RSH-CAM band edges of the host in our DFT code, 2 runs (5 atoms): 14 to 25 s each on 16 vCPUs (AMD EPYC, Intel Xeon).", "DD-RSH-CAM relaxation of the host's own cell in our DFT code (5 atoms): 43 s on 8 vCPUs (Intel Xeon).", "HSE06 single point of a reference in our DFT code, 2 runs (2 atoms): 21 to 24 s each on 8 vCPUs (AMD EPYC).", "r²SCAN+rVV10 single point, with a search for lower states, in our DFT code, 2 runs (50 atoms): 98 to 121 s each on 8 vCPUs (AMD EPYC, Intel Xeon).", "r²SCAN+rVV10 single point of a reference in our DFT code, 2 runs (2 atoms): 4 to 5 s each on 8 vCPUs (AMD EPYC)."]}